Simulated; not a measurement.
{"formula": "Sc2Au4Zn3", "space_group": "C2/m", "property": "orbital make-up of the electronic states", "method": {"name": "r²SCAN, with Löwdin's projections of the states", "program": "our DFT code", "known_error": "In our tests on 61 crystals, our DFT code and VASP agreed within 0.05 eV on a centre and 1 point on a share nine times in ten, but another choice of orbitals often changes a share by 10 to 60% of itself, and typically moves a centre by 0.1 eV, or by 0.3 for an early metal's d and 0.7 for a metal's p."}, "notes": ["Our DFT code projects the states on free atoms' orbitals, made orthogonal by Löwdin's method, and our own script averages over energy, so counts and shares are approximate.", "A shell's centre is the mean energy of the middle 80% of its filled states, over all its element's atoms, and its marks are the means around their 10% and 90% points. Its count includes its share of the bonds, so a formally empty shell has one too.", "In our tests against measurement (in arXiv:1505.05245 and arXiv:2007.11150), r²SCAN put the d states of Zn and Cd 1.6 to 3.2 eV too high.", "Energies are from the Fermi level, and states are counted down to −12 eV, or −17 for Sc 3d and Zn 3d. A shell may have gaps between its marks, so its centre is a mean and needn't be a level. Weight in a distant band can pull a mark far out, and the centre too.", "Densities of states are of both spins, and are converged to about 5%, except beside narrow peaks and in dips. Those at the Fermi level are averaged over about 0.1 eV, so beside a steep edge they take in its tail.", "The d shell of Sc is wide enough to take in part of the neighbours' states, so its weight in the filled states and at the Fermi level can be too high.", "These states are calculated without spin–orbit coupling, which would split Au 5d."], "caution": "Some of these results are doubtful; see the notes after them.", "values": {"filled_shells": {"Sc 3d": {"electrons_per_atom": 2.0, "centre_eV": -2.52, "lower_mark_eV": -6.4, "upper_mark_eV": -0.2}, "Au 5d": {"electrons_per_atom": 9.7, "centre_eV": -5.11, "lower_mark_eV": -6.6, "upper_mark_eV": -3.9}, "Zn 3d": {"electrons_per_atom": 10.0, "centre_eV": -7.62, "lower_mark_eV": -8.0, "upper_mark_eV": -6.7}}, "states_at_the_fermi_level_per_eV_per_atom": 0.45, "mean_states_per_eV_per_atom_in_ranges_from_the_fermi_level": {"−1.5 to 0 eV": 0.39, "−0.3 to 0 eV": 0.41, "0 to 0.3 eV": 0.47, "0 to 1.5 eV": 0.42}, "shares_at_the_fermi_level_percent": {"Sc 3d": 47, "Au 5d": 8, "the rest": 44}, "states_at_the_fermi_level_per_eV_per_atom_of_its_element": {"Sc 3d": 0.96, "Au 5d": 0.077, "Zn 3d": 0.006}}, "structure": {"cell": {"a": 8.066, "b": 4.6, "c": 8.549, "beta": 97.67}, "sites": [["Sc", "4i", 0.3707, 0, 0.232], ["Au", "4i", 0.0526, 0, 0.3362], ["Au", "4i", 0.3124, 0, 0.903], ["Zn", "2a", 0, 0, 0], ["Zn", "4i", 0.2696, 0, 0.5875]], "relaxed_in": "r²SCAN", "starting_structure": "a calculated one from the Alexandria database"}, "ground_state": {"method": "r²SCAN", "program": "our DFT code", "energy_above_hull_meV_per_atom": 53, "magnetic_order": "none"}, "notes_on_the_results": {"notes": ["Within 1.5 eV of the Fermi level the density of states, per eV and atom and averaged over about 0.1 eV, is highest (0.48) at +0.10 eV. Within 1.5 eV of the Fermi level it is lowest (0.32) at +0.40 eV.", "The rest of the states lies in shells that aren't named, such as most elements' outer s, or in no orbital, as between the atoms. At the Fermi level it is so large that the named shells are a poor description. Most metals' empty p shells aren't projected on, so their neighbours' counts and shares take in part of that weight."]}, "run_times": {"this_property": ["Our DFT code, r²SCAN single point with density of states (9 atoms, 405 k-points, 2,312-point k-mesh for the density of states): 36 s on 16 vCPUs (AMD EPYC)."]}}